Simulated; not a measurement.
{"material": "Mg₂Y on GaN(000-1)", "family": "contacts to nitride semiconductors", "design": {"semiconductor": "GaN", "face": "(000-1)", "contact": "Mg2Y"}, "name": "Mg₂Y on GaN(000-1)", "semiconductor": "GaN", "semiconductor_face": "(000-1)", "contact": "Mg2Y", "contact_structure": "relaxed from COD 1538856", "contact_space_group": "P6_3/mmc", "spin": "none, so any magnetic order is left out", "terminating_element": null, "segregated_element": null, "method": "Periodic cells of alternating semiconductor and contact, each with two interfaces and its own orientation of the contact, which takes the strain. The learned potential PET-MAD chose each cell's endings and arrangement. Our DFT code then relaxed all but the semiconductor's middle in r²SCAN (PAW, 480 eV). A barrier joins r²SCAN's Fermi level to the bulk's HSE06 band edges through the electrostatic potential in that middle, with spin–orbit coupling in the valence edge. It is the named face's, and the interface energy is the mean of that face's and the opposite one's. The interface energy is against the bulk semiconductor and the strained contact, whose strain energy is the learned potential's, at the chemical potentials given, which are in the middle of any range that is left free, and against the pure element for any added atoms. That with no reservoir has each cell at the potentials that favour it least, of those that the two crystals allow. A relaxation has settled once its forces are under 0.12 eV/Å and the next step promises under 0.03 eV, or once they are under 0.35 eV/Å and two steps have gained under 0.03 eV.", "check_against_measurements": {"summary": "This method failed its comparison with measurements on such contacts. Against published electron barriers of 13 contacts on GaN and AlN, it was 1.16 eV off (root mean square), though studies of n-type and p-type layers differ by more than that among themselves. Within one study, the difference between two contacts was 1.00 eV off, which is worse than the 0.42 eV of predicting none. AlGaN₂, BN, most compounds and interface energies are unchecked. That comparison came before the search was made to favour stoichiometric faces, and a rerun of most of its cases was still worse than predicting none. The calculated gaps of GaN and AlN are 3.15 and 5.61 eV, against a measured 3.43 (Liu et al., MRS Proceedings) and 6.02 (Physical Review B 82, 075208, 2010). So these values are this method's, and aren't known to be a real contact's.", "properties": {}}, "notes": ["on this polar face the barrier is rough, as the potential's slope in the semiconductor's middle is followed in a straight line to the face", "every interface is clean and at 0 K; the search lets the outer 3 to 4 Å of each crystal mix, which for a reactive metal can take up most or all of the contact, as that may be only 11 Å thick", "the search is short and can miss the lowest arrangement, and the barriers have no image lowering or band bending", "the k-mesh is shifted to leave out the zone's centre, so states at a band's very edge aren't sampled; a negative barrier means that the Fermi level lies in the band, and its size is rough", "VASP supplied the band edges' small steps from the k-mesh to the true extrema, and the spin–orbit shift", "in choosing the cells, any more or less N than a stoichiometric face has was priced at whichever end of the semiconductor's range of chemical potentials favours it least", "the search could add or remove outer atoms, so the element that meets the contact needn't be the one that usually ends this face"], "caution": "Some of these results are doubtful; see the notes after them.", "electron_barrier_eV": 3.07, "hole_barrier_eV": 0.08, "hse06_band_gap_eV": 3.15, "interface_energy_J_per_m2": -0.1, "interface_energy_with_no_reservoir_J_per_m2": 0.56, "values_are": "means over the cells", "cells_without_a_result": 0, "barrier_standard_error_eV": 0.27, "barrier_standard_error_is": "from the 0.27 eV by which such a contact's cells usually scatter", "chemical_potentials_against_the_elements_eV": {"Ga": -0.65, "N": -0.65, "Mg": -0.09, "Y": -0.18}, "cells": [{"contact_face": "(0001)", "contact_strains_percent": [5.3, 5.3], "area_angstrom2": 35.2, "formula": "Ga31Mg13N35Y8", "electron_barrier_eV": 3.07, "hole_barrier_eV": 0.08, "interface_energy_J_per_m2": -0.1, "rough_electron_barrier_at_the_opposite_face_eV": 0.75, "depth_of_the_deepest_atom_whose_bonding_differs_from_the_bulks_angstrom": 5.2, "k_mesh": [6, 6, 1], "largest_force_eV_per_angstrom": 0.096, "relaxation_settled": true, "thickest_mixed_layer_angstrom": 1.5, "contact_atoms": 21, "contact_atoms_over_3.6_angstrom_from_the_semiconductors": 12, "structure_from_the_learned_potential": {"lattice_angstrom": [[6.377, 0.0, 0.0], [3.188, 5.523, 0.0], [0.046, -0.442, 38.077]], "species": ["Mg", "Mg", "Mg", "N", "N", "Y", "Mg", "N", "Y", "Ga", "N", "N", "Ga", "N", "N", "Ga", "Ga", "Ga", "Ga", "Ga", "Ga", "N", "N", "N", "N", "Ga", "Ga", "Ga", "Ga", "N", "N", "N", "N", "Ga", "Ga", "Ga", "Ga", "N", "N", "N", "N", "Ga", "Ga", "Ga", "Ga", "N", "N", "N", "N", "Ga", "Ga", "Ga", "Ga", "N", "N", "N", "N", "Ga", "Ga", "Ga", "Ga", "N", "N", "N", "N", "Ga", "Ga", "Ga", "N", "N", "N", "N", "Y", "Y", "Mg", "Mg", "Mg", "Mg", "Y", "Mg", "Y", "Mg", "Mg", "Mg", "Y", "Mg", "Y"], "cartesian_positions_angstrom": [[6.146, 5.813, -13.706], [7.822, 3.292, -13.467], [4.632, 3.238, -12.984], [5.066, 5.345, -12.05], [8.203, 3.625, -11.464], [9.295, 5.667, -11.344], [2.815, 1.799, -11.067], [4.898, 2.194, -11.022], [6.188, 4.064, -10.576], [4.765, 1.63, -8.992], [9.556, 5.975, -9.064], [6.298, 6.104, -9.177], [1.539, 1.409, -8.437], [4.786, 3.162, -7.741], [7.946, 3.138, -7.598], [3.184, 4.425, -7.743], [6.354, 4.432, -7.571], [0.01, -0.011, -5.573], [1.595, 2.787, -5.52], [3.184, 0.025, -5.493], [4.779, 2.767, -5.571], [4.795, 0.942, -4.908], [6.365, 3.651, -4.86], [1.585, 0.951, -4.884], [3.198, 3.644, -4.86], [4.783, 0.92, -2.917], [6.377, 3.682, -2.917], [1.594, 0.92, -2.917], [3.188, 3.682, -2.917], [0.0, 0.0, -2.277], [1.594, 2.761, -2.277], [3.188, 0.0, -2.277], [4.783, 2.761, -2.277], [0.0, 0.0, -0.32], [1.594, 2.761, -0.32], [3.188, 0.0, -0.32], [4.783, 2.761, -0.32], [4.783, 0.92, 0.32], [6.377, 3.682, 0.32], [1.594, 0.92, 0.32], [3.188, 3.682, 0.32], [4.783, 0.92, 2.277], [6.377, 3.682, 2.277], [1.594, 0.92, 2.277], [3.188, 3.682, 2.277], [0.0, 0.0, 2.917], [1.594, 2.761, 2.917], [3.188, 0.0, 2.917], [4.783, 2.761, 2.917], [0.001, 0.002, 4.894], [1.601, 2.76, 4.877], [3.189, 0.009, 4.877], [4.778, 2.761, 4.877], [4.774, 0.928, 5.496], [6.377, 3.684, 5.511], [1.603, 0.927, 5.496], [3.189, 3.674, 5.497], [6.377, 3.685, 7.46], [4.824, 0.9, 7.471], [3.188, 3.733, 7.472], [1.552, 0.899, 7.473], [-0.001, 0.003, 8.031], [4.775, 2.76, 8.093], [1.6, 2.76, 8.093], [3.188, 0.011, 8.093], [7.96, 2.773, 10.002], [6.379, 5.511, 10.003], [4.796, 2.772, 10.003], [6.377, 3.686, 10.668], [3.189, 3.511, 10.866], [1.746, 1.011, 10.866], [4.634, 1.01, 10.866], [0.001, 0.004, 11.636], [3.19, 1.844, 12.276], [6.381, 3.68, 12.677], [7.931, 2.772, 15.212], [4.83, 2.755, 15.216], [6.37, 5.457, 15.214], [3.189, 5.5, 16.917], [3.18, 1.817, 17.583], [6.378, 3.667, 18.138], [3.181, 3.731, 19.913], [1.555, 0.866, 19.964], [4.817, 0.876, 19.932], [6.385, 3.596, 21.687], [3.249, 1.948, 22.346], [3.094, 5.565, 22.812]]}, "structure_relaxed_in_r2scan": {"lattice_angstrom": [[6.377, 0.0, 0.0], [3.188, 5.523, 0.0], [0.087, -0.471, 38.076]], "species": ["Mg", "Mg", "Mg", "N", "N", "Y", "Mg", "N", "Y", "Ga", "N", "N", "Ga", "N", "N", "Ga", "Ga", "Ga", "Ga", "Ga", "Ga", "N", "N", "N", "N", "Ga", "Ga", "Ga", "Ga", "N", "N", "N", "N", "Ga", "Ga", "Ga", "Ga", "N", "N", "N", "N", "Ga", "Ga", "Ga", "Ga", "N", "N", "N", "N", "Ga", "Ga", "Ga", "Ga", "N", "N", "N", "N", "Ga", "Ga", "Ga", "Ga", "N", "N", "N", "N", "Ga", "Ga", "Ga", "N", "N", "N", "N", "Y", "Y", "Mg", "Mg", "Mg", "Mg", "Y", "Mg", "Y", "Mg", "Mg", "Mg", "Y", "Mg", "Y"], "cartesian_positions_angstrom": [[6.084, 5.812, -13.689], [7.796, 3.303, -13.437], [4.621, 3.2, -12.935], [5.025, 5.289, -12.043], [8.143, 3.6, -11.43], [9.241, 5.643, -11.356], [2.772, 1.77, -11.056], [4.844, 2.178, -11.025], [6.128, 4.04, -10.534], [4.756, 1.624, -9.017], [9.555, 5.98, -9.106], [6.286, 6.075, -9.159], [1.524, 1.401, -8.425], [4.808, 3.199, -7.807], [7.952, 3.156, -7.627], [3.192, 4.424, -7.773], [6.37, 4.461, -7.584], [0.02, -0.002, -5.587], [1.603, 2.803, -5.518], [3.197, 0.033, -5.5], [4.793, 2.78, -5.55], [4.807, 0.949, -4.912], [6.376, 3.664, -4.858], [1.596, 0.96, -4.898], [3.207, 3.658, -4.867], [4.783, 0.92, -2.917], [6.377, 3.682, -2.917], [1.594, 0.92, -2.917], [3.188, 3.682, -2.917], [0.0, 0.0, -2.277], [1.594, 2.761, -2.277], [3.188, 0.0, -2.277], [4.783, 2.761, -2.277], [0.0, 0.0, -0.32], [1.594, 2.761, -0.32], [3.188, 0.0, -0.32], [4.783, 2.761, -0.32], [4.783, 0.92, 0.32], [6.377, 3.682, 0.32], [1.594, 0.92, 0.32], [3.188, 3.682, 0.32], [4.783, 0.92, 2.277], [6.377, 3.682, 2.277], [1.594, 0.92, 2.277], [3.188, 3.682, 2.277], [0.0, 0.0, 2.917], [1.594, 2.761, 2.917], [3.188, 0.0, 2.917], [4.783, 2.761, 2.917], [0.002, 0.002, 4.891], [1.603, 2.759, 4.88], [3.191, 0.009, 4.88], [4.778, 2.759, 4.88], [4.78, 0.925, 5.5], [6.379, 3.683, 5.505], [1.601, 0.925, 5.499], [3.191, 3.678, 5.5], [6.376, 3.681, 7.452], [4.824, 0.896, 7.479], [3.188, 3.73, 7.478], [1.551, 0.896, 7.477], [-0.001, -0.0, 8.069], [4.776, 2.758, 8.089], [1.599, 2.758, 8.088], [3.187, 0.006, 8.087], [7.952, 2.772, 9.994], [6.376, 5.501, 9.994], [4.799, 2.772, 9.995], [6.376, 3.681, 10.68], [3.187, 3.503, 10.862], [1.745, 1.008, 10.862], [4.626, 1.009, 10.86], [-0.003, -0.0, 11.55], [3.183, 1.836, 12.268], [6.368, 3.683, 12.668], [7.942, 2.79, 15.236], [4.852, 2.78, 15.222], [6.402, 5.46, 15.231], [3.193, 5.515, 16.909], [3.203, 1.825, 17.58], [6.392, 3.648, 18.2], [3.185, 3.727, 19.899], [1.546, 0.864, 19.956], [4.822, 0.869, 19.916], [6.391, 3.553, 21.704], [3.197, 1.917, 22.329], [3.056, 5.615, 22.797]]}}], "notes_on_the_results": {"notes": ["in cell 1 the two interfaces together hold much more N than the semiconductor's formula gives, as the search could add and remove atoms; a real contact with less N to draw on could have another barrier", "at hole barriers under 0.55 eV the Fermi level is inside r²SCAN's own valence band, whose holes may hold the barrier up", "in its cell the two crystals have mixed, so the interface isn't abrupt: the barrier there is that of the mixed layer found, and not of the contact's own crystal and face, and the interface energy includes the heat of that reaction, as far as this thin cell and short search let it go", "the search could add or remove atoms at the chemical potentials given, as if from a reservoir, and the interface energy includes what that gained; had the two crystals been their only source, with pure elements left over, the same cells would give 0.56 J/m², or less if those elements reacted in turn"]}, "run_times": ["structure search with the learned potential PET-MAD (87 atoms): 313 s on 16 vCPUs (AMD EPYC).", "r²SCAN relaxation in our DFT code (87 atoms): 125 s on 16 vCPUs (Intel Xeon).", "r²SCAN single point in our DFT code (87 atoms): 588 s on 16 vCPUs (Intel Xeon)."]}